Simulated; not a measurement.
{"formula": "Ru4Al3Ge", "space_group": "Pmmm", "property": "relaxed structure and formation energy", "method": {"name": "r²SCAN", "program": "dft", "known_error": "On alloys and other crystals with few anions or none in our tests, it missed measured formation enthalpies by 0.05 eV per atom and volumes by 1.5% on average. Its competing phases and elements may have used any of our builds. Put on one zero, their energies agreed within 0.13 meV per atom in nine of ten, but about one magnetic run in fifty ended in another state."}, "notes": ["A learned potential took the relaxation's first steps, and DFT finished it. No distortion of lower symmetry was looked for, except any that an order of spins or orbitals brings, so the crystal may be unstable against one.", "The hull is built from a list of measured and predicted phases of these elements, in the same method. Most of those were relaxed by a learned potential and then loosely by DFT, which in a few left the potential's cell as it was.", "In our tests the cohesive energies of 22 transition metals missed by 0.4 eV per atom on average, and a compound carries its elements' errors in proportion.", "The states at the Fermi level are averaged over about 0.1 eV.", "A label such as Ru1 counts that element's sites, in the structure's order.", "The formation energy is relative to hcp Ru, fcc Al and diamond Ge.", "Our list of phases has no other structure of this formula, so none was compared."], "structure": {"cell": {"a": 2.987, "b": 4.218, "c": 8.432}, "sites": [["Ru", "1a", 0, 0, 0], ["Ru", "1c", 0, 0, 0.5], ["Ru", "2r", 0, 0.5, 0.2563], ["Al", "1f", 0.5, 0.5, 0], ["Al", "2s", 0.5, 0, 0.2441], ["Ge", "1h", 0.5, 0.5, 0.5]], "relaxed_in": "r²SCAN", "before_relaxation": {"source": "a calculated one from the Alexandria database", "space_group": "Pmmm", "cell": {"a": 3.014, "b": 4.253, "c": 8.501}, "sites": [["Ru", "1a", 0, 0, 0], ["Ru", "1c", 0, 0, 0.5], ["Ru", "2r", 0, 0.5, 0.2557], ["Al", "1f", 0.5, 0.5, 0], ["Al", "2s", 0.5, 0, 0.2439], ["Ge", "1h", 0.5, 0.5, 0.5]]}}, "values": {"formation_energy_eV_per_atom": -0.627, "energy_above_hull_meV_per_atom": 1, "cohesive_energy_eV_per_atom": 5.61, "band_gap_eV": 0.0, "states_at_fermi_level_per_eV_per_atom": 0.67, "unenhanced_sommerfeld_coefficient_mJ_per_K2_per_mol_of_atoms": 1.58, "density_g_per_cm3": 8.72, "volume_Å3_per_atom": 13.28, "magnetic_order": "none", "dimensions_of_bonding": 3, "is_polar": false, "nearest_neighbours_Å": {"Ru–Al": 2.54, "Ru–Ge": 2.54}, "neighbours": {"Ru1": "8 Al (4 at 2.54 and 4 at 2.58 Å) and 6 Ru (2 at 2.99 and 4 at 3.02 Å)", "Ru2": "4 Ge at 2.58 Å, 4 Al at 2.62 Å and 6 Ru (4 at 2.94 and 2 at 2.99 Å)", "Ru3": "2 Ge at 2.54 Å, 6 Al (4 at 2.59 and 2 at 2.63 Å) and 6 Ru (2 at 2.94, 2 at 2.99 and 2 at 3.02 Å)", "Al1": "8 Ru (4 at 2.58 and 4 at 2.63 Å) and 6 Al (4 at 2.95 and 2 at 2.99 Å)", "Al2": "8 Ru (2 at 2.54, 4 at 2.59 and 2 at 2.62 Å), 4 Al (2 at 2.95 and 2 at 2.99 Å) and 2 Ge at 3.02 Å", "Ge": "8 Ru (4 at 2.54 and 4 at 2.58 Å), 2 Ge at 2.99 Å and 4 Al at 3.02 Å"}, "lowest_mixture_of_other_formulas": [{"formula": "Ru3Al2Ge", "space_group": "Cmmm", "share_of_atoms": 0.75, "formation_energy_eV_per_atom": -0.599, "structure_is_from": "Alexandria"}, {"formula": "RuAl", "space_group": "Pm-3m", "share_of_atoms": 0.25, "formation_energy_eV_per_atom": -0.712, "structure_is_from": "the Materials Project"}], "energy_above_that_mixture_meV_per_atom": 1}, "notes_on_the_results": {"notes": ["The relaxed crystal is itself among the listed phases, one from Alexandria.", "No lower state came from starting with parallel or opposed spins."]}, "run_times": {"relaxation_and_ground_state": ["The learned potential PET-MAD, first guess at the structure, which DFT may not use (8 atoms): 12 s on 4 vCPUs (AMD EPYC).", "r²SCAN single point, 10 runs (8 atoms): from 8 s (288 k-points, light settings) to 17 s (288 k-points, spin-polarised, light settings) on 4 vCPUs (AMD EPYC), summing to 2.3 min.", "r²SCAN single point, 2 runs (16 atoms, 144 k-points, spin-polarised, light settings): 8 to 9 s each on 16 vCPUs (AMD EPYC).", "r²SCAN relaxation, 2 runs (8 atoms, 4 steps): 8 s (378 k-points) and 11 s (840 k-points) on 16 vCPUs (AMD EPYC).", "r²SCAN single point with band energies (8 atoms, 420 k-points, bands at 366 k-points): 10 s on 16 vCPUs (AMD EPYC).", "Together these used 22 vCPU-minutes."]}}